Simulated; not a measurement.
{"formula": "PdTi2S4", "space_group": "Fd-3m", "property": "magnetic ground state among collinear orders", "method": {"name": "r²SCAN", "program": "dft", "known_error": "On metals with no moment on V to Ni or in an f shell in our tests, it told rightly whether a magnet has a net moment or is an antiferromagnet in 4 of 7, gave moments to 7 of 18 that have no magnetic order, and made weak magnets' moments several times too large. Its competing phases and elements may have used any of our builds. Put on one zero, their energies agreed within 0.13 meV per atom in nine of ten, but about one magnetic run in fifty ended in another state."}, "caution": "Some of these results are doubtful; see the notes after them.", "structure": {"origin_choice": 2, "cell": {"a": 10.109}, "sites": [["Pd", "8a", 0.125, 0.125, 0.125], ["Ti", "16d", 0.5, 0.5, 0.5], ["S", "32e", 0.2582, 0.2582, 0.2582]], "relaxed_in": "r²SCAN", "starting_structure": "a calculated one from the Alexandria database"}, "values": {"magnetic_order": "none", "kind_of_order_is_decided_in_this_method": true, "net_moment_μB_per_formula_unit": 0.0}, "ground_state": {"method": "r²SCAN", "program": "dft", "energy_above_hull_meV_per_atom": 28}, "notes_on_the_results": {"notes": ["Another structure of this formula, one built by analogy with a form of NiTi₂S₄, in space group C2/m, lies 21 meV per atom below the crystal.", "No lower state came from starting with parallel spins."]}}